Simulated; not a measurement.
{"formula": "Ca3In2Ga2", "space_group": "C2/m", "property": "orbital make-up of the electronic states", "method": {"name": "r²SCAN, with Löwdin's projections of the states", "program": "our DFT code", "known_error": "In our tests on 61 crystals, our DFT code and VASP agreed within 0.05 eV on a centre and 1 point on a share nine times in ten, but another choice of orbitals often changes a share by 10 to 60% of itself, and typically moves a centre by 0.1 eV, or by 0.3 for an early metal's d and 0.7 for a metal's p."}, "notes": ["Our DFT code projects the states on free atoms' orbitals, made orthogonal by Löwdin's method, and our own script averages over energy, so counts and shares are approximate.", "A shell's centre is the mean energy of the middle 80% of its filled states, over all its element's atoms, and its marks are the means around their 10% and 90% points. Its count includes its share of the bonds, so a formally empty shell has one too.", "Energies are from the Fermi level, and states are counted down to −17 eV. A shell may have gaps between its marks, so its centre is a mean and needn't be a level. Weight in a distant band can pull a mark far out, and the centre too.", "Densities of states are of both spins, and are converged to about 5%, except beside narrow peaks and in dips. Those at the Fermi level are averaged over about 0.1 eV, so beside a steep edge they take in its tail.", "The rest of the states lies in shells that aren't named, such as most elements' outer s, or in no orbital, as between the atoms. Most metals' empty p shells aren't projected on, so their neighbours' counts and shares take in part of that weight.", "The empty d shell of Ca is projected on for the shares, and not for the counts.", "The d shell of Ca is wide enough to take in part of the neighbours' states, so its weight at the Fermi level can be too high.", "These states are calculated without spin–orbit coupling, which would split In 5p."], "structure": {"cell": {"a": 11.784, "b": 4.158, "c": 8.496, "beta": 114.11}, "sites": [["Ca", "2a", 0, 0, 0], ["Ca", "4i", 0.1932, 0, 0.6551], ["In", "4i", 0.4699, 0, 0.6617], ["Ga", "4i", 0.3044, 0, 0.063]], "relaxed_in": "r²SCAN", "starting_structure": "a calculated one from the Alexandria database"}, "values": {"filled_shells": {"In 5s": {"electrons_per_atom": 1.4, "centre_eV": -5.26, "lower_mark_eV": -7.2, "upper_mark_eV": -2.1}, "In 5p": {"electrons_per_atom": 2.8, "centre_eV": -1.6, "lower_mark_eV": -4.8, "upper_mark_eV": -0.3}, "Ga 4s": {"electrons_per_atom": 1.1, "centre_eV": -6.64, "lower_mark_eV": -8.7, "upper_mark_eV": -2.9}, "Ga 4p": {"electrons_per_atom": 2.7, "centre_eV": -2.37, "lower_mark_eV": -6.5, "upper_mark_eV": -0.5}}, "states_at_the_fermi_level_per_eV_per_atom": 0.34, "mean_states_per_eV_per_atom_in_ranges_from_the_fermi_level": {"−1.5 to 0 eV": 0.59, "−0.3 to 0 eV": 0.43, "0 to 0.3 eV": 0.32, "0 to 1.5 eV": 0.47}, "shares_at_the_fermi_level_percent": {"In 5p": 36, "Ca 3d": 35, "Ga 4p": 21, "In 5s": 3, "Ga 4s": 1, "the rest": 4}, "states_at_the_fermi_level_per_eV_per_atom_of_its_element": {"Ca 3d": 0.28, "In 5s": 0.031, "In 5p": 0.44, "Ga 4s": 0.01, "Ga 4p": 0.25}}, "ground_state": {"method": "r²SCAN", "program": "our DFT code", "energy_above_hull_meV_per_atom": 28, "magnetic_order": "none"}, "notes_on_the_results": {"notes": ["Within 1.5 eV of the Fermi level the density of states, per eV and atom and averaged over about 0.1 eV, is highest (0.74) at −0.90 eV. It stays above half of that from −2.48 to −0.08 eV, which reaches beyond those 1.5 eV. Within 1.5 eV of the Fermi level it is lowest (0.32) at +0.15 eV."]}, "run_times": {"this_property": ["Our DFT code, r²SCAN single point with density of states, 2 runs (7 atoms, 10×10×10 k-mesh, 18×18×18 k-mesh for the density of states): 68 to 76 s each on 16 vCPUs (AMD EPYC).", "Of these, the runs added for the analysis of the shells (methods run: r²SCAN) used 18 vCPU-minutes.", "Of these, the runs added for the analysis of the Fermi level (methods run: r²SCAN) used 20 vCPU-minutes.", "A calculation may also rest on runs that weren't added for it."]}}